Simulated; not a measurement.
{"material": "amorphous SiO₂/largely crystalline HfO₂ with an oxide layer of 75% Y and 25% Gd", "family": "dipole layers between amorphous silica and largely crystalline hafnia", "design": {"dopant": "Y", "codopant": "Gd", "share": 25}, "added_cations_1e14_per_cm2": {"Gd": 1.81, "Y": 5.44}, "method": "Learned potentials made this structure. NEP89 quenched the two films, and PET-MAD relaxed them, and then, with every mass set to 25 u, melted the middle of the stack at 5000 K, held it at 3200 K for 4.5 ps, cooled it to 1400 K in 9 ps and then to 100 K, and relaxed it. r²SCAN in VASP at 420 eV (PAW, Γ point, dipole correction) then relaxed it for up to 12 steps, towards 0.12 eV/Å. Atoms tagged 0 stayed where the potentials put them, and those tagged 2 moved as one body. A threshold shift is the vacuum step of a blank, which is the same stack with a layer of HfO₂, less this stack's. The learned potential is poor for open 4f shells, so it melted Y in place of Gd, and only the DFT relaxation tells the two apart. There Gd is trivalent, with its 4f electrons held in the core, so their levels are left out of the gap. Our DFT code has no PAW file of Eu, Gd or Yb with 4f in the core, so VASP calculated these cells. The undoped ones are our DFT code's.", "check_against_measurements": "This method missed its check: for six elements, differences between mean shifts were 0.32 V off, where 0.25 was allowed and predicting no change gives 0.44. That supports a large change's direction, and not its size. The other quantities are unchecked. Measured with Gd alone, in other stacks: about −0.35 V from a cap of unknown dose, though +0.11 V without the gate's silicon overlayer (Caraveo-Frescas et al., Applied Physics Letters, 2012). Measured with Y alone, in other stacks: −0.14 V for 0.1 nm of its oxide, and −0.22 V for 0.7 nm (Zheng et al., IEEE Transactions on Electron Devices, 2022).", "limits": "There is no silicon channel, gate metal or fixed charge, and the layer was put at the interface by hand. The potentials have no explicit long-range electrostatics. PET-MAD's energies favour large dipoles more than r²SCAN's do, so it probably exaggerates differences between layers. The slab's free faces can set its gap. The melt's height is fixed by an assumed volume for each oxide, which the added thickness mostly repeats.", "note": "This is one small glass. Its step scatters from glass to glass by 0.6 to 1.2 V, depending on the layer, so only the mean of many is a prediction. A state's shares are of its weight inside VASP's PAW spheres, and another division would give other shares.", "zero_of_the_shifts": "The blank only adds HfO₂ to HfO₂, which should shift nothing, yet its vacuum step lies 0.26 ± 0.05 V from that of the stack with no layer, for an unknown cause. So the zero of these shifts is unsure by about that much, and those from the blank were mostly more negative than the measured ones.", "threshold_shift_of_all_cells_V": {"mean": -0.417, "standard_error": 0.066, "cells": 128, "mean_from_the_stack_with_no_layer": -0.152}, "r2SCAN": {"vacuum_step_hafnia_less_silica_eV": -1.213, "slab_gap_eV": 4.321, "highest_filled_state_shares": {"Si": 0.0, "O": 0.98, "Hf": 0.0, "Gd": 0.0, "Y": 0.02}, "lowest_empty_state_shares": {"Si": 0.0, "O": 0.15, "Hf": 0.7, "Gd": 0.13, "Y": 0.02}, "threshold_shift_V": -0.179, "largest_force_left_eV_per_angstrom": 0.69, "dopants": {"Gd": {"effective_coordination_number": 5.25, "oxygen_bond_angstrom": 2.334, "share_of_its_oxygens_on_Si": 0.0, "share_of_its_oxygens_on_Hf": 1.0}, "Y": {"effective_coordination_number": 4.84, "oxygen_bond_angstrom": 2.248, "share_of_its_oxygens_on_Si": 0.46, "share_of_its_oxygens_on_Hf": 0.62}}, "Si_O_Si_bridges": 44, "oxygens_on_one_Si": 9, "O_O_bonds": 0}, "structure_from_the_learned_potentials": {"cell_angstrom": [10.5, 10.5, 29.0], "elements": "Si O O O O O O O O O Si Si O Si O O O O O Si O O Si Si Si O O Si O O O O O Si Si Si Si O O O Si O Si O O Si O Si O O O O O O O Si Si O O Si O Si Si O O Si O O O O O Si Hf Hf O Hf Hf O O O Hf O Hf O O O O O O O O O O O Hf Hf O O O O O O O O O O O Hf O O O Hf O Hf Hf O Hf O O Hf O Hf Hf O O Hf O O Hf O O Hf Hf O Hf O O O Hf O Hf O O Hf O Gd Y O Gd Y Y O Y O O Y O O O O O Y O O", "tags": "01001000000011111010000110011010001111010101011010101011001001100001111011121212221222222221112211222112122112121211121212221112211121211112122111111111111111111111", "positions_angstrom": [[1.001, 0.464, 6.184], [0.642, 9.141, 9.838], [0.733, 9.462, 5.557], [10.414, 1.648, 5.842], [5.014, 1.781, 10.103], [9.079, 9.995, 8.521], [3.467, 5.588, 7.396], [7.79, 6.24, 5.196], [2.524, 7.428, 5.571], [0.857, 7.606, 7.509], [3.625, 1.691, 6.647], [9.263, 5.832, 5.778], [8.993, 0.213, 12.322], [3.338, 8.43, 12.421], [10.416, 2.517, 12.476], [1.091, 0.192, 12.328], [6.813, 6.038, 12.07], [1.061, 4.887, 7.745], [0.136, 7.643, 12.01], [0.24, 6.236, 8.138], [2.949, 3.075, 7.134], [9.174, 3.035, 7.875], [0.988, 7.881, 5.906], [9.979, 6.45, 12.887], [3.482, 3.403, 10.975], [4.939, 6.402, 5.248], [7.831, 2.153, 5.818], [10.266, 1.056, 11.841], [0.49, 6.515, 9.722], [4.55, 7.909, 7.328], [2.56, 1.626, 14.118], [6.599, 3.22, 7.875], [0.977, 0.293, 7.79], [2.572, 4.368, 8.008], [6.286, 2.428, 11.146], [0.057, 10.431, 9.085], [7.836, 4.942, 11.446], [7.1, 9.081, 10.446], [10.41, 6.859, 5.186], [4.966, 8.098, 11.991], [3.802, 6.824, 6.363], [7.521, 2.298, 10.025], [9.294, 2.764, 6.252], [7.336, 3.526, 12.131], [5.089, 1.95, 5.98], [5.536, 8.498, 10.503], [2.963, 3.906, 9.517], [7.906, 3.385, 8.852], [7.952, 4.75, 9.787], [3.947, 0.714, 7.881], [4.579, 9.65, 9.908], [9.305, 6.053, 7.403], [10.401, 1.1, 10.179], [6.349, 5.993, 7.358], [2.868, 4.542, 11.994], [2.517, 0.828, 12.712], [7.565, 9.588, 8.852], [6.233, 4.165, 5.421], [2.522, 7.921, 11.099], [6.339, 5.727, 5.751], [6.504, 0.295, 8.626], [4.978, 0.532, 9.104], [0.95, 7.801, 10.637], [2.498, 0.951, 5.736], [7.126, 8.416, 7.833], [6.422, 2.822, 6.288], [9.533, 4.225, 5.526], [9.337, 5.332, 11.916], [5.544, 7.151, 9.624], [4.34, 9.737, 15.716], [6.24, 1.342, 12.387], [5.906, 7.376, 8.063], [4.319, 4.606, 16.297], [3.269, 8.728, 17.072], [5.171, 8.968, 18.078], [8.867, 7.191, 23.385], [4.721, 7.978, 19.783], [1.863, 8.446, 21.801], [4.025, 9.792, 20.188], [1.867, 0.471, 21.996], [3.616, 9.858, 22.285], [5.366, 8.446, 21.803], [8.394, 8.626, 19.294], [0.119, 6.042, 23.809], [3.616, 3.235, 23.756], [8.866, 5.719, 21.999], [0.116, 8.481, 23.758], [5.364, 3.195, 21.8], [7.112, 3.234, 23.755], [7.116, 8.484, 23.76], [3.617, 0.794, 23.809], [5.074, 2.96, 15.375], [2.26, 0.04, 17.381], [7.628, 6.418, 16.656], [3.616, 4.606, 22.285], [0.116, 9.856, 22.287], [3.627, 4.485, 20.167], [6.914, 2.025, 19.578], [0.117, 3.233, 23.754], [7.115, 0.794, 23.814], [1.867, 3.196, 21.8], [10.379, 1.676, 19.175], [8.039, 9.546, 17.544], [3.617, 6.044, 23.812], [2.973, 7.565, 18.881], [8.865, 8.446, 21.803], [5.368, 0.47, 21.995], [9.709, 4.075, 16.352], [2.777, 4.682, 14.911], [5.365, 5.72, 21.996], [5.627, 4.715, 17.978], [7.116, 9.856, 22.289], [8.635, 3.976, 18.006], [1.868, 7.191, 23.383], [5.355, 3.526, 19.657], [10.347, 9.119, 19.071], [8.961, 2.953, 19.74], [8.865, 0.47, 22.0], [1.369, 8.073, 16.529], [5.367, 1.941, 23.383], [7.02, 9.829, 20.198], [8.866, 1.942, 23.384], [5.366, 7.191, 23.385], [7.114, 6.045, 23.809], [3.148, 3.345, 17.389], [5.54, 0.485, 19.278], [3.606, 6.668, 16.37], [0.117, 0.794, 23.81], [1.867, 1.943, 23.383], [5.587, 5.418, 14.591], [9.146, 6.75, 18.948], [7.44, 5.706, 18.484], [7.115, 4.607, 22.284], [3.062, 7.384, 13.608], [0.117, 4.607, 22.284], [0.609, 5.517, 16.693], [7.148, 0.585, 14.92], [6.626, 7.257, 19.449], [7.314, 6.462, 14.777], [1.869, 5.721, 21.993], [6.393, 9.799, 16.286], [3.612, 8.485, 23.755], [8.865, 3.195, 21.801], [1.887, 6.457, 15.285], [10.426, 2.292, 16.278], [0.761, 7.098, 18.489], [6.897, 2.695, 14.25], [5.072, 3.71, 11.358], [2.058, 3.042, 19.494], [7.239, 9.936, 13.04], [1.496, 3.592, 13.404], [3.468, 10.01, 12.709], [3.65, 1.425, 16.178], [7.193, 4.493, 20.185], [2.836, 2.019, 11.594], [4.699, 5.699, 12.681], [0.092, 4.216, 20.095], [4.143, 1.919, 19.565], [8.322, 4.316, 14.948], [6.684, 8.398, 14.744], [5.588, 0.907, 17.331], [0.092, 0.307, 17.532], [8.947, 7.164, 13.865], [0.605, 5.675, 13.783]]}, "structure_after_r2SCAN": {"cell_angstrom": [10.5, 10.5, 29.0], "elements": "Si O O O O O O O O O Si Si O Si O O O O O Si O O Si Si Si O O Si O O O O O Si Si Si Si O O O Si O Si O O Si O Si O O O O O O O Si Si O O Si O Si Si O O Si O O O O O Si Hf Hf O Hf Hf O O O Hf O Hf O O O O O O O O O O O Hf Hf O O O O O O O O O O O Hf O O O Hf O Hf Hf O Hf O O Hf O Hf Hf O O Hf O O Hf O O Hf Hf O Hf O O O Hf O Hf O O Hf O Gd Y O Gd Y Y O Y O O Y O O O O O Y O O", "tags": "01001000000011111010000110011010001111010101011010101011001001100001111011121212221222222221112211222112122112121211121212221112211121211112122111111111111111111111", "positions_angstrom": [[1.001, 0.464, 6.184], [0.634, 9.174, 9.855], [0.733, 9.462, 5.557], [10.414, 1.648, 5.842], [5.064, 1.813, 10.053], [9.079, 9.995, 8.521], [3.467, 5.588, 7.396], [7.79, 6.24, 5.196], [2.524, 7.428, 5.571], [0.857, 7.606, 7.509], [3.625, 1.691, 6.647], [9.263, 5.832, 5.778], [9.016, 0.365, 12.126], [3.382, 8.599, 12.269], [10.449, 2.674, 12.359], [1.072, 0.328, 12.376], [6.738, 6.077, 12.098], [1.061, 4.887, 7.745], [0.401, 7.627, 12.003], [0.24, 6.236, 8.138], [2.949, 3.075, 7.134], [9.174, 3.035, 7.875], [0.988, 7.881, 5.906], [9.9, 6.659, 12.769], [3.372, 3.477, 10.991], [4.939, 6.402, 5.248], [7.831, 2.153, 5.818], [10.312, 1.205, 11.744], [0.519, 6.535, 9.71], [4.55, 7.909, 7.328], [2.655, 1.851, 13.952], [6.599, 3.22, 7.875], [0.977, 0.293, 7.79], [2.572, 4.368, 8.008], [6.245, 2.482, 11.102], [0.056, 10.453, 9.074], [7.789, 5.042, 11.394], [7.136, 9.076, 10.439], [10.41, 6.859, 5.186], [4.996, 8.172, 11.989], [3.802, 6.824, 6.363], [7.538, 2.313, 10.021], [9.294, 2.764, 6.252], [7.312, 3.608, 12.026], [5.089, 1.95, 5.98], [5.572, 8.503, 10.499], [2.949, 4.009, 9.522], [7.906, 3.385, 8.852], [7.91, 4.796, 9.743], [3.947, 0.714, 7.881], [4.62, 9.658, 9.898], [9.305, 6.053, 7.403], [10.494, 1.183, 10.098], [6.349, 5.993, 7.358], [2.717, 4.529, 12.044], [2.532, 0.98, 12.585], [7.565, 9.588, 8.852], [6.233, 4.165, 5.421], [2.645, 7.986, 10.936], [6.339, 5.727, 5.751], [6.504, 0.295, 8.626], [4.986, 0.547, 9.098], [1.058, 7.822, 10.566], [2.498, 0.951, 5.736], [7.126, 8.416, 7.833], [6.422, 2.822, 6.288], [9.533, 4.225, 5.526], [9.3, 5.483, 11.836], [5.561, 7.151, 9.628], [4.527, 10.176, 15.482], [6.245, 1.425, 12.365], [5.906, 7.376, 8.063], [4.404, 5.077, 16.069], [3.429, 9.209, 16.834], [5.39, 9.415, 17.748], [9.132, 7.789, 22.996], [4.995, 8.529, 19.468], [2.128, 9.043, 21.412], [4.301, 10.374, 19.823], [2.131, 1.068, 21.606], [3.88, 10.455, 21.895], [5.63, 9.043, 21.414], [8.658, 9.113, 19.084], [0.384, 6.639, 23.42], [3.88, 3.832, 23.367], [9.131, 6.316, 21.61], [0.381, 9.079, 23.368], [5.629, 3.792, 21.41], [7.376, 3.831, 23.366], [7.38, 9.081, 23.371], [3.882, 1.392, 23.42], [5.188, 3.456, 15.032], [2.467, 0.531, 17.145], [8.229, 6.678, 16.213], [3.881, 5.204, 21.895], [0.381, 10.454, 21.898], [3.891, 5.076, 19.791], [7.188, 2.612, 19.249], [0.381, 3.831, 23.365], [7.38, 1.392, 23.425], [2.131, 3.794, 21.41], [10.58, 2.275, 18.653], [8.361, 9.987, 17.3], [3.881, 6.641, 23.423], [3.223, 8.129, 18.663], [9.13, 9.043, 21.414], [5.632, 1.068, 21.606], [9.718, 4.947, 15.868], [2.87, 5.156, 14.648], [5.63, 6.318, 21.607], [5.855, 5.278, 17.612], [7.38, 10.454, 21.9], [8.837, 4.498, 17.637], [2.132, 7.788, 22.994], [5.607, 4.123, 19.311], [10.606, 9.665, 18.948], [9.193, 3.539, 19.337], [9.13, 1.067, 21.611], [1.508, 8.591, 16.356], [5.631, 2.539, 22.994], [7.262, 10.381, 19.846], [9.13, 2.539, 22.995], [5.63, 7.789, 22.996], [7.379, 6.642, 23.42], [3.284, 3.743, 17.083], [5.811, 1.091, 18.984], [3.623, 7.07, 16.264], [0.381, 1.392, 23.421], [2.132, 2.541, 22.994], [5.492, 6.05, 14.567], [9.356, 7.265, 18.683], [7.697, 6.245, 18.089], [7.379, 5.205, 21.895], [2.975, 7.654, 13.492], [0.382, 5.204, 21.895], [0.796, 6.042, 16.641], [7.452, 0.822, 14.749], [6.87, 7.788, 19.057], [7.316, 6.74, 14.449], [2.133, 6.319, 21.604], [6.62, 10.141, 16.117], [3.877, 9.082, 23.366], [9.13, 3.793, 21.412], [1.954, 6.894, 15.177], [10.629, 3.281, 15.491], [1.032, 7.434, 18.394], [7.071, 2.866, 14.106], [4.98, 3.74, 11.363], [2.26, 3.544, 19.094], [7.343, 10.051, 12.923], [1.29, 3.704, 13.639], [3.49, 10.168, 12.545], [3.903, 1.829, 15.89], [7.458, 5.088, 19.803], [2.813, 1.99, 11.34], [4.5, 5.706, 12.722], [0.345, 4.84, 19.715], [4.432, 2.512, 19.218], [8.177, 4.771, 14.538], [6.778, 8.692, 14.714], [5.861, 1.376, 17.033], [0.304, 0.56, 17.32], [8.757, 7.608, 13.329], [0.282, 5.967, 13.995]]}, "run_times": ["melt and quench of 2 cells with the learned potential PET-MAD, 64 runs (164 atoms): 2,762 to 4,802 s each on 4 vCPUs (AMD EPYC, Intel Xeon).", "r²SCAN relaxation in VASP, 128 runs (164 atoms): 996 to 7,577 s each on 16 vCPUs (AMD EPYC, Intel Xeon).", "HSE06 single point in VASP, 4 runs (164 atoms): 1,537 to 2,194 s each on 16 vCPUs (AMD EPYC, Intel Xeon)."]}